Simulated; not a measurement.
{"formula": "LaBe3As3", "space_group": "Pnma", "property": "electric field gradients and quadrupole couplings", "method": {"name": "r²SCAN", "program": "dft", "known_error": "In our tests on 74 crystals, 83 quadrupole couplings of various elements lay typically 10% from the measured ones, and within 25% four times in five, though small ones can be far off."}, "notes": ["The gradients are for atoms at rest. Vzz is the tensor's principal value of largest size. A coupling is the size of eQVzz/h, for the isotope's tabulated quadrupole moment Q (Stone, IAEA, INDC(NDS)-0833, 2021). A site's number counts its element's sites in the structure's order."], "caution": "The crystal's structure or ground state is in some doubt; see the notes after the results.", "values": {"sites": {"La": {"Vzz_1e21_V_per_m2": 4.86, "asymmetry": 0.34, "isotope": "139La", "quadrupole_coupling_size_MHz": 24.2, "highest_NQR_line_MHz": 5.13}, "Be1": {"Vzz_1e21_V_per_m2": 0.22, "asymmetry": 0.31, "isotope": "9Be", "quadrupole_coupling_size_MHz": 0.285, "highest_NQR_line_MHz": 0.145}, "Be2": {"Vzz_1e21_V_per_m2": 0.29, "asymmetry": 0.04, "isotope": "9Be", "quadrupole_coupling_size_MHz": 0.374, "highest_NQR_line_MHz": 0.187}, "Be3": {"Vzz_1e21_V_per_m2": -0.01}, "As1": {"Vzz_1e21_V_per_m2": 2.98, "asymmetry": 0.02, "Vzz_axis": "at 54° to its shortest bond (to Be)", "isotope": "75As", "quadrupole_coupling_size_MHz": 22.4, "highest_NQR_line_MHz": 11.2}, "As2": {"Vzz_1e21_V_per_m2": -3.35, "asymmetry": 0.54, "Vzz_axis": "at 20° to its shortest bond (to Be)", "isotope": "75As", "quadrupole_coupling_size_MHz": 25.2, "highest_NQR_line_MHz": 13.2}, "As3": {"Vzz_1e21_V_per_m2": 4.15, "asymmetry": 0.08, "Vzz_axis": "towards a neighbouring Be", "isotope": "75As", "quadrupole_coupling_size_MHz": 31.2, "highest_NQR_line_MHz": 15.6}}}, "structure": {"cell": {"a": 11.869, "b": 3.86, "c": 11.008}, "sites": [["La", "4c", 0.1628, 0.25, 0.0593], ["Be", "4c", 0.0493, 0.25, 0.7581], ["Be", "4c", 0.209, 0.25, 0.3553], ["Be", "4c", 0.4366, 0.25, 0.9628], ["As", "4c", 0.128, 0.25, 0.5597], ["As", "4c", 0.3589, 0.25, 0.7743], ["As", "4c", 0.4036, 0.25, 0.3588]], "relaxed_in": "r²SCAN", "starting_structure": "a guess, made by putting other elements into another crystal's structure, and relaxing or resizing it with learned potentials"}, "ground_state": {"method": "r²SCAN", "program": "dft", "energy_above_hull_meV_per_atom": 0, "magnetic_order": "none"}, "notes_on_the_results": {"notes": ["By Löwdin's projections, As1's p orbital along the axis of Vzz holds 1.18 electrons, and the two across it 1.24 each on average; As2's p orbital along the axis of Vzz holds 1.26 electrons, and the two across it 1.20 each on average; As3's p orbital along the axis of Vzz holds 1.20 electrons, and the two across it 1.27 each on average. These counts move charge from anions to cations, so they compare only between sites with like neighbours, and to about 0.03 electron. In our tests an imbalance of under 0.2 electron followed the gradient poorly.", "At La, Be1, Be2 and Be3, a coarser mesh of k-points may change the gradient by up to a quarter, or by 0.04 × 10²¹ V/m² where it is small.", "At Be3 the asymmetry comes out as 0.33, and 9Be's coupling and highest NQR line as 0.01 and 0.0051 MHz. Only Vzz is given as a value, and it shows only that the gradient is near zero, since in a metal so small a one may be mostly the k-mesh's noise.", "The remaining notes are on the crystal's structure and ground state.", "The ground state's bands, in r²SCAN, touch or overlap only slightly, and that functional can close a real gap."]}, "run_times": {"this_property": ["r²SCAN single point with electric field gradients, 2 runs (28 atoms): 17 s (108 k-points) and 22 s (224 k-points) on 16 vCPUs (Intel Xeon).", "r²SCAN single point (28 atoms, 180 k-points): 48 s on 16 vCPUs (Intel Xeon).", "Together these used 23 vCPU-minutes."]}}